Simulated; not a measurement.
{"formula": "YIr4Ge6", "space_group": "I-42m", "property": "optical response and colour of a metal", "method": {"name": "r²SCAN", "program": "dft", "known_error": "In our tests on 21 metals, its reflectance near 633 nm missed the measured one by 4 percentage points in the median, but by 19 to 28 in copper, TiN and AuAl₂, and in an earlier test by 38 in VN."}, "notes": ["The spectrum is that of independent particles, without local fields or spin–orbit coupling. The free electrons' damping isn't calculated, but taken as 0.1 eV. The transitions between bands are smeared by 0.1 eV, and their lifetimes, which would smooth peaks and dips, are left out.", "A reflectance is a flat surface's at normal incidence, and the colour is that of its mirror reflection in daylight. They and ε are means over polarisations. The film is free-standing and has that mean ε, and the sunlight is AM1.5G. The sphere is far smaller than the wavelength, and a value for a range is a mean over photon energy. The dip is the lowest clear local minimum from 390 to 750 nm, and its place is only rough.", "The lowest plasmon is taken as the first energy at which ε₁ rises through zero with an ε₂ under 2, or under 5 if that zero is sharp. The strongest peak of energy loss can lie far higher. Over 8 eV ε₁ often grazes zero, so the plasmon can be many eV wide, and another zero could have counted. Its energy hasn't been tested against measurement."], "structure": {"cell": {"a": 6.606, "c": 8.952}, "sites": [["Y", "2a", 0, 0, 0], ["Ir", "8i", 0.1868, 0.1868, 0.4152], ["Ge", "4c", 0, 0.5, 0], ["Ge", "8i", 0.1648, 0.1648, 0.6968]], "relaxed_in": "r²SCAN", "starting_structure": "a calculated one from the Alexandria database"}, "values": {"unscreened_plasma_energy_of_free_electrons_eV": 2.88, "least_unscreened_plasma_energy_over_polarisations_eV": 0.88, "polarisation_of_plasmon_and_onset": "across c", "lowest_plasmon_eV": 19.49, "interband_onset_eV": null, "reflectance_percent": {"450 nm": 46, "550 nm": 44, "633 nm": 42, "650 nm": 41}, "permittivity_at_633_nm": {"ε1": 17, "ε2": 11}, "dip_in_reflectance": {"wavelength_nm": 430, "reflectance_percent": 43}, "interband_ε2": {"0.5 eV": 15, "0.75 eV": 11, "1 eV": 11, "1.25 eV": 10, "1.5 eV": 9.1, "2 eV": 12, "3 eV": 16, "5 eV": 12}, "colour_CIELAB": {"L*": 72, "a*": -3, "b*": -2, "C*": 3}, "sunlight_absorbed_by_an_opaque_piece_percent": 56, "daylight_through_a_10_nm_film_percent": 27, "width_of_hyperbolic_range_eV": 0.32, "absorption_of_a_small_sphere_in_water_um2_per_um3": {"400 to 700 nm": 7.6, "700 to 1350 nm": 4.9}, "mean_interband_ε2_from_800_to_2500_nm": 11}, "ground_state": {"method": "r²SCAN", "program": "dft", "energy_above_hull_meV_per_atom": 16, "magnetic_order": "none"}, "notes_on_the_results": {"notes": ["The free electrons' plasma energy is 2.88 eV (3.5 across c and 0.9 along c). The plasmon is given for light polarised across c, where the crystal conducts best. That polarisation's ε₁ first rises through zero at 0.90 eV, but with an ε₂ of 15 that is too damped to count as a plasmon. The lowest zero that is sharp, or has little loss, is the plasmon at 19.49 eV.", "Up to 8 eV, the mean ε₂ of the transitions between bands has local peaks of 19 at 2.6 eV and 20 at 3.3 eV. For light polarised across c, the ε₂ of the transitions between bands is already over 1 at 0.3 eV, the lowest energy that is looked at, so no onset is given. A clear window, in which it stays under 1 just above the plasmon, is looked for only where the plasmon lies under 5 eV.", "At 633 nm, depending on the polarisation, it reflects 41% across c and 45% along c, a contrast of 4 points.", "Between 0.5 and 5 eV, a small sphere of it in water absorbs with its most prominent peak at 1.08 eV, where its cross-section for each volume is 5.5 μm² per μm³ and ε is 3.5 + 11i for the polarisation that absorbs most. By 5 eV that cross-section has risen further, to 38. The sphere's plasmon needs ε₁ near −3.5 and a small ε₂.", "From 0.3 eV, the lowest energy that is looked at, to 0.62 eV the crystal is hyperbolic: ε₁ is negative for one polarisation and positive for another, and in both larger in size than ε₂. The loss matters least at 0.52 eV, where ε is −34 + 26i across c and 25 + 4.7i along c. Its upper end is set by the negative ε₁, and just beyond it ε is −16 + 16i across c."]}, "run_times": {"this_property": ["r²SCAN single point with independent-particle optics (11 atoms, 7×7×7 k-mesh, 165 bands, k·p interpolation between the k-points): 99 s on 4 vCPUs (AMD EPYC)."]}}